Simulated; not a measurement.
{"formula": "Hf4Mn3Cu", "space_group": "Pmmm", "property": "electric field gradients and quadrupole couplings", "method": {"name": "r²SCAN", "program": "dft", "known_error": "In our tests on 74 crystals, none a known magnet or with a U, 83 quadrupole couplings lay typically 10% from the measured ones, but small ones can be far off, and in four salts with nearly degenerate d orbitals Fe's Mössbauer splittings were mostly 1.6 to 3 times too large."}, "notes": ["The gradients are for atoms at rest. Vzz is the tensor's principal value of largest size. A coupling is the size of eQVzz/h, for the isotope's tabulated quadrupole moment Q (Stone, IAEA, INDC(NDS)-0833, 2021). A site's number counts its element's sites in the structure's order.", "Spin–orbit coupling is left out, which can move the gradients at and beside Hf. In our tests it moved some heavy elements' by next to nothing, and Bi's in Bi₂Se₃ by over half.", "The gradients are those of the magnetic state, whose order, uneven filling of the orbitals or slight distortion can give a site a gradient or an asymmetry that the structure's symmetry forbids. Where it makes a site's atoms differ, the largest is given. An NQR line leaves out the hyperfine field of that order, which would split it.", "The remaining notes are on the crystal's structure and ground state.", "r²SCAN can give a metal moments that are too large, or that the real one lacks, and can choose the wrong order.", "r²SCAN's large moments on Mn made several metals' volumes over 5% too large in our tests."], "caution": "Some of these results are doubtful; see the notes after them.", "values": {"sites": {"Hf1": {"Vzz_1e21_V_per_m2": -3.01, "asymmetry": 0.81, "isotope": "177Hf", "quadrupole_coupling_size_MHz": 245, "highest_NQR_line_MHz": 48.9}, "Hf2": {"Vzz_1e21_V_per_m2": 7.76, "asymmetry": 0.65, "isotope": "177Hf", "quadrupole_coupling_size_MHz": 633, "highest_NQR_line_MHz": 129}, "Hf3": {"Vzz_1e21_V_per_m2": -3.5, "asymmetry": 0.92, "isotope": "177Hf", "quadrupole_coupling_size_MHz": 285, "highest_NQR_line_MHz": 55.5}, "Mn1": {"Vzz_1e21_V_per_m2": -0.93, "asymmetry": 0.41, "isotope": "55Mn", "quadrupole_coupling_size_MHz": 7.4, "highest_NQR_line_MHz": 2.15}, "Mn2": {"Vzz_1e21_V_per_m2": 0.68, "asymmetry": 0.53, "isotope": "55Mn", "quadrupole_coupling_size_MHz": 5.45, "highest_NQR_line_MHz": 1.56}, "Cu": {"Vzz_1e21_V_per_m2": 0.68, "asymmetry": 0.01, "Vzz_axis": "along c", "isotope": "63Cu", "quadrupole_coupling_size_MHz": 3.62, "highest_NQR_line_MHz": 1.81}}}, "structure": {"cell": {"a": 3.278, "b": 4.585, "c": 9.187}, "sites": [["Hf", "1a", 0, 0, 0], ["Hf", "1c", 0, 0, 0.5], ["Hf", "2r", 0, 0.5, 0.2531], ["Mn", "1f", 0.5, 0.5, 0], ["Mn", "2s", 0.5, 0, 0.2418], ["Cu", "1h", 0.5, 0.5, 0.5]], "relaxed_in": "r²SCAN", "starting_structure": "a calculated one from the Alexandria database"}, "ground_state": {"method": "r²SCAN", "program": "dft", "energy_above_hull_meV_per_atom": 134, "magnetic_order": "ferromagnetic"}, "notes_on_the_results": {"notes": ["By Löwdin's projections, Cu's d orbitals hold 9.64 electrons, and dxy + dx²−y² − (dxz + dyz)/2 − dz² is 0.00, with z along the axis of Vzz. These counts move charge from anions to cations, so they compare only between sites with like neighbours, and to about 0.03 electron. A positive imbalance makes Vzz more positive, but uneven p orbitals, which aren't counted, often outweigh it.", "At Hf1, Hf2, Hf3, Mn1 and Mn2, a coarser mesh of k-points may change the gradient by up to a quarter, or by 0.04 × 10²¹ V/m² where it is small.", "Where the asymmetry is near 1, Vzz's sign and axis say little.", "The remaining notes are on the crystal's structure and ground state.", "The search of magnetic orders also led to another form, with space group P2/m and 17.61 Å³ per atom, which is 4 meV per atom lower."]}, "run_times": {"this_property": ["r²SCAN single point with electric field gradients, 2 runs (8 atoms, spin-polarised): 97 s (1,300 k-points) and 2.5 min (2,808 k-points) on 16 vCPUs (AMD EPYC).", "r²SCAN single point (8 atoms, 616 k-points, spin-polarised): 49 s on 16 vCPUs (AMD EPYC).", "Together these used 80 vCPU-minutes."]}}